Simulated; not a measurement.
{"material": "amorphous SiO₂/largely crystalline HfO₂ with an oxide layer of 75% Dy and 25% Ti", "family": "dipole layers between amorphous silica and largely crystalline hafnia", "design": {"dopant": "Dy", "codopant": "Ti", "share": 25}, "added_cations_1e14_per_cm2": {"Dy": 5.44, "Ti": 1.81}, "method": "Learned potentials made this structure. NEP89 quenched the two films, and PET-MAD relaxed them, and then, with every mass set to 25 u, melted the middle of the stack at 5000 K, held it at 3200 K for 4.5 ps, cooled it to 1400 K in 9 ps and then to 100 K, and relaxed it. r²SCAN in our DFT code at 500 eV (PAW, Γ point, dipole correction) then relaxed it for up to 12 steps, towards 0.12 eV/Å. Atoms tagged 0 stayed where the potentials put them, and those tagged 2 moved as one body. The undoped stacks' and crystalline oxides' values were calculated beforehand in our DFT code, with the same PAW files. A threshold shift is the vacuum step of a blank, which is the same stack with a layer of HfO₂, less this stack's. The learned potential is poor for open 4f shells, so it melted Y in place of Dy, and only the DFT relaxation tells the two apart. There Dy is trivalent, with its 4f electrons held in the core, so their levels are left out of the gap.", "check_against_measurements": "This method missed its check: for six elements, differences between mean shifts were 0.32 V off, where 0.25 was allowed and predicting no change gives 0.44. That supports a large change's direction, and not its size. The other quantities are unchecked. Measured with Dy alone, in other stacks: about −0.25 V from a 1 nm cap, of which an unknown share reached the interface (Van Elshocht et al., Journal of Vacuum Science and Technology B 27, 209, 2009). Measured with Ti alone, in other stacks: about +0.25 V for 1 nm of its oxide (Maeng et al., Applied Physics Letters 96, 082905, 2010).", "limits": "There is no silicon channel, gate metal or fixed charge, and the layer was put at the interface by hand. The potentials have no explicit long-range electrostatics. PET-MAD's energies favour large dipoles more than r²SCAN's do, so it probably exaggerates differences between layers. The slab's free faces can set its gap. The melt's height is fixed by an assumed volume for each oxide, which the added thickness mostly repeats.", "note": "This is one small glass. Its step scatters from glass to glass by 0.6 to 1.2 V, depending on the layer, so only the mean of many is a prediction. A state's shares are as our DFT code divides it among the atoms, and another division would give other shares.", "caution": "Some of these results are doubtful; see the notes after them.", "zero_of_the_shifts": "The blank only adds HfO₂ to HfO₂, which should shift nothing, yet its vacuum step lies 0.26 ± 0.05 V from that of the stack with no layer, for an unknown cause. So the zero of these shifts is unsure by about that much, and those from the blank were mostly more negative than the measured ones. This layer's mean shift is negative from the blank and positive from the stack with no layer, so the calculation doesn't show which way it moves a threshold.", "threshold_shift_of_all_cells_V": {"mean": -0.188, "standard_error": 0.069, "cells": 127, "mean_from_the_stack_with_no_layer": 0.077}, "r2SCAN": {"vacuum_step_hafnia_less_silica_eV": -2.14, "slab_gap_eV": 3.872, "highest_filled_state_shares": {"Si": 0.03, "O": 0.94, "Hf": 0.0, "Ti": 0.02, "Dy": 0.01}, "lowest_empty_state_shares": {"Si": 0.01, "O": 0.21, "Hf": 0.04, "Ti": 0.72, "Dy": 0.02}, "threshold_shift_V": 0.597, "largest_force_left_eV_per_angstrom": 0.573, "dopants": {"Dy": {"effective_coordination_number": 4.83, "oxygen_bond_angstrom": 2.253, "share_of_its_oxygens_on_Si": 0.39, "share_of_its_oxygens_on_Hf": 0.52}, "Ti": {"effective_coordination_number": 3.79, "oxygen_bond_angstrom": 1.814, "share_of_its_oxygens_on_Si": 0.25, "share_of_its_oxygens_on_Hf": 0.38}}, "Si_O_Si_bridges": 43, "oxygens_on_one_Si": 10, "O_O_bonds": 0}, "structure_from_the_learned_potentials": {"cell_angstrom": [10.5, 10.5, 29.0], "elements": "Si O Si Si Si O O O O Si O O Si O O O O O Si O O Si O O Si Si O Si O Si O O O O Si O O Si O Si O O O Si Si O Si Si Si O Si O O O Si O O O O O O O O Si O O O O O Si O O Hf O Hf O O O O O O Hf O O O Hf Hf O Hf O O Hf Hf Hf O O Hf O Hf O O Hf Hf Hf O Hf O O O Hf O O Hf Hf Hf O O O O O O Hf O O Hf O O O O O O O O O O Hf O O Hf Hf O O O O Ti Dy Ti Dy O O O O O O O Dy Dy O O Dy Dy O O O O", "tags": "000010011100010000011100110110011101101110000110110000111001101111001000221212122212212122222111211121122122221122122121122111222221111112111111111111111111111111111", "positions_angstrom": [[8.664, 9.329, 6.28], [10.185, 8.838, 6.219], [7.684, 6.596, 6.133], [7.259, 2.282, 8.559], [7.639, 8.789, 11.768], [2.057, 10.131, 6.201], [5.978, 1.662, 7.765], [8.938, 5.059, 11.191], [3.712, 8.669, 12.968], [2.833, 2.471, 9.171], [9.453, 3.037, 5.286], [3.985, 9.291, 7.676], [4.941, 5.082, 6.306], [10.058, 10.216, 9.847], [10.035, 4.465, 7.535], [1.264, 8.725, 8.265], [8.048, 9.364, 7.8], [1.68, 3.224, 8.332], [7.469, 8.053, 8.6], [4.499, 0.635, 12.109], [3.82, 6.978, 9.417], [0.077, 6.347, 16.521], [6.226, 5.941, 5.79], [8.746, 0.332, 5.67], [4.364, 5.4, 9.396], [5.6, 4.278, 11.992], [8.416, 2.32, 7.444], [8.894, 0.672, 10.52], [3.729, 3.837, 9.499], [5.539, 1.998, 6.22], [4.389, 0.881, 5.949], [0.33, 6.412, 12.289], [10.104, 7.413, 9.907], [7.458, 3.638, 9.409], [3.386, 0.126, 6.991], [2.632, 1.905, 10.7], [0.654, 4.994, 9.984], [2.026, 5.938, 6.154], [8.284, 10.309, 11.774], [4.626, 9.534, 11.935], [7.624, 1.023, 9.554], [6.88, 1.986, 5.297], [7.811, 8.13, 5.532], [4.512, 8.522, 8.978], [0.859, 4.606, 8.449], [9.252, 2.268, 10.964], [3.462, 1.882, 12.114], [1.22, 8.806, 6.643], [8.248, 3.579, 10.858], [5.33, 5.282, 10.738], [9.922, 4.499, 5.906], [8.8, 5.603, 5.511], [1.813, 5.718, 7.755], [5.887, 7.891, 8.459], [10.271, 6.064, 10.816], [2.592, 1.713, 13.493], [6.124, 9.042, 12.427], [4.932, 5.23, 7.91], [3.539, 5.602, 5.688], [1.59, 8.749, 10.914], [0.591, 7.403, 17.716], [0.9, 5.006, 5.39], [4.534, 9.356, 10.331], [0.526, 8.829, 9.744], [7.625, 8.269, 10.213], [8.305, 7.761, 12.771], [4.967, 3.49, 5.996], [1.839, 7.519, 5.901], [8.212, 2.093, 16.741], [8.409, 1.913, 5.873], [7.998, 6.759, 7.748], [3.024, 1.074, 8.234], [6.156, 5.398, 22.188], [7.268, 3.648, 21.897], [4.465, 0.192, 19.426], [9.989, 0.145, 21.7], [1.833, 9.72, 15.125], [7.598, 1.898, 23.711], [3.441, 3.416, 17.712], [4.789, 1.895, 23.663], [9.988, 3.64, 21.696], [3.492, 0.145, 23.286], [4.098, 4.396, 15.399], [2.019, 0.144, 21.894], [7.269, 0.15, 21.898], [7.271, 1.81, 18.5], [0.904, 1.895, 22.177], [5.85, 5.449, 20.051], [0.906, 8.895, 22.179], [2.347, 8.896, 23.709], [2.347, 1.898, 23.703], [8.744, 3.645, 23.284], [0.906, 5.394, 22.178], [10.005, 3.727, 19.647], [5.926, 8.972, 19.979], [0.54, 10.264, 12.909], [6.157, 8.899, 22.186], [3.539, 7.382, 16.243], [10.052, 7.018, 19.522], [5.892, 7.168, 17.986], [4.74, 0.148, 21.703], [4.657, 7.213, 19.592], [3.171, 5.431, 16.846], [8.743, 0.147, 23.286], [7.6, 5.396, 23.714], [10.033, 2.786, 15.956], [10.041, 1.896, 23.656], [4.79, 5.396, 23.662], [2.018, 7.145, 21.896], [6.153, 1.898, 22.187], [0.795, 0.22, 18.055], [0.248, 3.175, 17.882], [3.492, 7.144, 23.288], [3.49, 3.645, 23.286], [10.049, 0.248, 19.588], [9.986, 7.144, 21.696], [4.79, 8.895, 23.659], [8.394, 10.354, 18.566], [2.347, 5.395, 23.708], [8.764, 2.074, 19.743], [5.933, 0.309, 17.992], [8.746, 7.145, 23.287], [7.6, 8.901, 23.713], [9.507, 4.062, 14.625], [4.668, 3.679, 19.453], [9.728, 1.09, 14.88], [4.739, 7.145, 21.703], [10.042, 5.393, 23.653], [4.739, 3.645, 21.704], [2.019, 3.647, 21.891], [10.042, 8.89, 23.655], [8.63, 5.142, 19.591], [0.294, 8.858, 20.05], [0.789, 1.92, 20.054], [5.874, 1.91, 20.049], [7.016, 8.967, 18.065], [0.702, 5.39, 20.044], [7.268, 7.149, 21.903], [1.958, 1.955, 18.175], [7.336, 5.638, 18.087], [3.357, 0.535, 17.519], [9.25, 5.642, 17.13], [3.406, 1.916, 19.714], [3.585, 5.657, 18.848], [1.016, 0.638, 14.315], [1.444, 8.347, 13.002], [5.864, 4.337, 15.012], [3.856, 1.779, 15.527], [5.923, 5.157, 13.337], [4.372, 3.245, 12.263], [6.798, 5.414, 16.076], [8.295, 7.542, 18.736], [7.003, 3.422, 11.886], [10.409, 7.06, 15.081], [5.094, 0.036, 15.021], [9.122, 5.964, 13.7], [2.137, 9.092, 17.253], [3.467, 8.855, 19.146], [6.337, 3.695, 18.228], [7.327, 0.695, 15.201], [5.091, 8.474, 14.908], [1.294, 5.254, 16.41], [6.03, 2.529, 15.068], [7.046, 9.076, 16.059], [1.547, 2.042, 15.952]]}, "structure_after_r2SCAN": {"cell_angstrom": [10.5, 10.5, 29.0], "elements": "Si O Si Si Si O O O O Si O O Si O O O O O Si O O Si O O Si Si O Si O Si O O O O Si O O Si O Si O O O Si Si O Si Si Si O Si O O O Si O O O O O O O O Si O O O O O Si O O Hf O Hf O O O O O O Hf O O O Hf Hf O Hf O O Hf Hf Hf O O Hf O Hf O O Hf Hf Hf O Hf O O O Hf O O Hf Hf Hf O O O O O O Hf O O Hf O O O O O O O O O O Hf O O Hf Hf O O O O Ti Dy Ti Dy O O O O O O O Dy Dy O O Dy Dy O O O O", "tags": "000010011100010000011100110110011101101110000110110000111001101111001000221212122212212122222111211121122122221122122121122111222221111112111111111111111111111111111", "positions_angstrom": [[8.664, 9.329, 6.28], [10.185, 8.838, 6.219], [7.684, 6.596, 6.133], [7.259, 2.282, 8.559], [7.619, 8.97, 11.713], [2.057, 10.131, 6.201], [5.978, 1.662, 7.765], [8.905, 5.149, 11.033], [3.749, 8.96, 12.991], [2.858, 2.5, 9.108], [9.453, 3.037, 5.286], [3.985, 9.291, 7.676], [4.941, 5.082, 6.306], [10.069, 10.275, 9.797], [10.035, 4.465, 7.535], [1.264, 8.725, 8.265], [8.048, 9.364, 7.8], [1.68, 3.224, 8.332], [7.469, 8.053, 8.6], [4.548, 0.838, 11.926], [3.808, 6.992, 9.421], [0.284, 7.328, 16.135], [6.226, 5.941, 5.79], [8.746, 0.332, 5.67], [4.369, 5.424, 9.374], [5.706, 4.362, 11.891], [8.416, 2.32, 7.444], [8.942, 0.757, 10.475], [3.737, 3.863, 9.484], [5.539, 1.998, 6.22], [4.389, 0.881, 5.949], [0.27, 6.594, 12.254], [10.071, 7.48, 9.866], [7.431, 3.655, 9.378], [3.386, 0.126, 6.991], [2.596, 1.978, 10.622], [0.67, 5.063, 9.975], [2.026, 5.938, 6.154], [8.336, 10.456, 11.766], [4.636, 9.725, 11.868], [7.628, 1.041, 9.554], [6.88, 1.986, 5.297], [7.811, 8.13, 5.532], [4.512, 8.522, 8.978], [0.859, 4.606, 8.449], [9.308, 2.355, 10.876], [3.509, 2.072, 11.939], [1.22, 8.806, 6.643], [8.284, 3.658, 10.791], [5.436, 5.312, 10.616], [9.922, 4.499, 5.906], [8.8, 5.603, 5.511], [1.813, 5.718, 7.755], [5.887, 7.891, 8.459], [10.252, 6.136, 10.8], [2.568, 2.002, 13.252], [6.128, 9.284, 12.372], [4.932, 5.23, 7.91], [3.539, 5.602, 5.688], [1.613, 8.835, 10.826], [0.701, 8.316, 17.377], [0.9, 5.006, 5.39], [4.514, 9.401, 10.301], [0.503, 8.868, 9.704], [7.606, 8.39, 10.195], [8.215, 7.935, 12.727], [4.967, 3.49, 5.996], [1.839, 7.519, 5.901], [8.281, 2.898, 16.263], [8.409, 1.913, 5.873], [7.998, 6.759, 7.748], [3.024, 1.074, 8.234], [6.358, 6.445, 21.773], [7.47, 4.695, 21.482], [4.655, 1.222, 19.075], [10.191, 1.192, 21.285], [2.043, 10.486, 15.094], [7.8, 2.946, 23.296], [3.62, 4.476, 17.348], [4.991, 2.942, 23.248], [10.19, 4.688, 21.281], [3.694, 1.192, 22.872], [4.363, 6.017, 15.14], [2.222, 1.191, 21.48], [7.471, 1.197, 21.483], [7.419, 2.785, 18.042], [1.106, 2.942, 21.762], [6.116, 6.494, 19.634], [1.108, 9.942, 21.764], [2.55, 9.943, 23.294], [2.549, 2.945, 23.288], [8.946, 4.692, 22.87], [1.108, 6.441, 21.763], [10.215, 4.731, 19.214], [6.162, 9.943, 19.582], [0.581, 10.412, 12.772], [6.359, 9.946, 21.771], [3.623, 8.423, 16.369], [10.199, 8.033, 19.174], [6.076, 8.131, 17.479], [4.942, 1.195, 21.289], [4.871, 8.225, 19.176], [3.246, 6.456, 16.686], [8.945, 1.194, 22.872], [7.802, 6.443, 23.299], [10.223, 3.352, 15.596], [10.244, 2.943, 23.241], [4.992, 6.444, 23.247], [2.22, 8.192, 21.481], [6.356, 2.945, 21.772], [0.866, 1.318, 17.643], [0.391, 4.176, 17.444], [3.694, 8.191, 22.873], [3.692, 4.692, 22.872], [10.201, 1.311, 19.194], [10.189, 8.191, 21.281], [4.992, 9.942, 23.244], [8.532, 11.354, 18.25], [2.549, 6.442, 23.293], [8.937, 3.128, 19.264], [6.084, 1.274, 17.585], [8.948, 8.192, 22.872], [7.802, 9.948, 23.298], [9.753, 4.53, 14.227], [4.86, 4.707, 19.07], [9.837, 1.622, 14.591], [4.941, 8.193, 21.288], [10.244, 6.44, 23.238], [4.941, 4.692, 21.289], [2.221, 4.694, 21.476], [10.244, 9.938, 23.24], [8.873, 6.162, 19.045], [0.528, 9.902, 19.587], [0.986, 2.976, 19.65], [6.082, 2.936, 19.64], [7.226, 9.948, 17.696], [0.883, 6.419, 19.642], [7.47, 8.196, 21.488], [2.15, 2.993, 17.764], [7.528, 6.622, 17.587], [3.482, 1.443, 17.283], [9.374, 6.633, 16.472], [3.611, 2.964, 19.336], [3.761, 6.601, 18.69], [1.028, 1.009, 13.999], [1.52, 8.486, 12.881], [5.864, 5.073, 14.919], [3.859, 2.105, 15.138], [6.037, 5.356, 13.131], [4.426, 3.405, 12.204], [7.128, 6.226, 15.553], [8.491, 8.508, 18.288], [7.06, 3.413, 11.86], [10.611, 7.973, 14.681], [5.226, 0.532, 14.692], [9.089, 6.489, 13.928], [2.196, 10.035, 17.212], [3.657, 9.877, 18.979], [6.496, 4.714, 17.763], [7.341, 1.431, 14.78], [5.252, 8.952, 14.845], [1.459, 6.224, 16.029], [5.79, 3.236, 15.039], [7.312, 9.95, 15.726], [1.761, 2.884, 15.653]]}, "notes_on_the_results": {"known_limit": "Where our DFT code holds a lanthanide's 4f shell in the core, it uses pslibrary's PAW files with an added f projector. That projector was set by agreement with VASP, so a repeat in VASP isn't wholly independent. "}, "run_times": ["melt and quench of 2 cells with the learned potential PET-MAD, 64 runs (165 atoms): 1,990 to 5,839 s each on 4 vCPUs (AMD EPYC, Intel Xeon).", "r²SCAN relaxation in our DFT code, 128 runs (165 atoms): 114 to 1,464 s each on 16 vCPUs (AMD EPYC, Intel Xeon).", "HSE06 single point in our DFT code, 4 runs (165 atoms): 517 to 882 s each on 16 vCPUs (AMD EPYC)."]}